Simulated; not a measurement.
{"formula": "Gd2Mo3O12", "space_group": "Pba2", "property": "pair of antisites", "of": {"defect": "Gd and Mo on each other's sites", "charge": 0}, "method": {"name": "r²SCAN supercell, relaxed in a fixed cell", "program": "dft", "known_error": "It wasn't checked against measurement; in seven tests a larger cell changed it by up to 0.34 eV, and may change it by more where the two atoms aren't neighbours or leave their sites."}, "notes": ["Two nearby atoms of unlike elements, from among Gd and Mo, were exchanged in an antiferromagnetic supercell of 68 atoms that repeats every 10.4 Å, and all atoms were relaxed in the fixed cell.", "Only the neutral defect was calculated, though in a crystal with a gap a charged one may cost less.", "An element's sites are numbered in the order in which the structure lists them.", "The remaining notes are on the crystal's structure and ground state.", "A real form can lie above another if it is made at high pressure or temperature. DFT can also misrank two forms, as r²SCAN puts rutile above anatase, and hcp Co above bcc.", "In a wide-gap oxide of Ti, V, Nb, Ta, Mo or W, the gap in r²SCAN is typically 0 to 15% below the measured edge of absorption, by our tests.", "r²SCAN can choose the wrong magnetic order, or give one to a crystal that really has none."], "caution": "The crystal's structure or ground state is in some doubt; see the notes after the results.", "values": {"energy_to_exchange_two_nearby_atoms_eV": 5.47}, "structure": {"cell": {"a": 10.443, "b": 10.404, "c": 10.712}, "sites": [["Gd", "4c", 0.0049, 0.1889, 0], ["Gd", "4c", 0.1886, 0.4924, 0.4744], ["Mo", "4c", 0.0123, 0.2056, 0.3808], ["Mo", "4c", 0.2069, 0.5031, 0.0944], ["Mo", "4c", 0.2426, 0.7419, 0.7376], ["O", "4c", 0.0058, 0.6288, 0.4261], ["O", "4c", 0.0108, 0.1924, 0.2178], ["O", "4c", 0.117, 0.384, 0.0178], ["O", "4c", 0.125, 0.8165, 0.8308], ["O", "4c", 0.1282, 0.9934, 0.0464], ["O", "4c", 0.1121, 0.8859, 0.4461], ["O", "4c", 0.1442, 0.1696, 0.8371], ["O", "4c", 0.1544, 0.6587, 0.057], ["O", "4c", 0.1644, 0.1568, 0.4323], ["O", "4c", 0.1709, 0.623, 0.6439], ["O", "4c", 0.1822, 0.3548, 0.6393], ["O", "4c", 0.1959, 0.4775, 0.2559]], "relaxed_in": "r²SCAN", "starting_structure": "a measured one from the Crystallography Open Database"}, "ground_state": {"method": "r²SCAN", "program": "dft", "energy_above_hull_meV_per_atom": 9, "magnetic_order": "antiferromagnetic", "kind_of_order_is_decided_in_this_method": false}, "notes_on_the_results": {"notes": ["The cheapest pair is Gd1–Mo2 (3.72 Å), whose exchange takes 5.47 eV.", "The mean distance to the atoms that were nearest to each site goes from 2.35 to 2.15 Å with Mo on Gd1's site (7 O, which end at 1.73 to 3.43 Å) and from 1.77 to 2.31 Å with Gd on Mo2's site (4 O, which end at 2.05 to 2.51 Å). The distances that shorten by 0.4 Å or more, to under 3.6 Å, are 1 Mo–O from 2.35 to 1.73 Å, 1 Mo–O from 2.46 to 1.74 Å, 1 Mo–O from 3.89 to 1.83 Å, 1 Gd–O from 4.13 to 2.39 Å, 1 Gd–Mo from 3.83 to 3.25 Å, 1 Gd–O from 3.67 to 2.50 Å and 20 more, which may include new bonds. Besides, 3 Mo, 1 Gd and 9 O move by 0.6 to 1.4 Å.", "The exchanged atoms' moments: Gd +6.7 μB, against +6.9 on its own site. Each is counted in a sphere whose size follows the atom's shortest bond, so part of a change can come from that. The crystal's gap in r²SCAN is 4.03 eV, and the swap leaves 12.0 electrons in it, about 0.7 eV above the valence band (from 0.3 to 1.3 eV in this cell), and 4.0 empty states in it, about 3.0 eV above the valence band, and 2.0 empty states in it, about 3.5 eV above the valence band. Further filled levels lie up to about 0.3 eV above the valence band.", "A learned potential (PET-OMat) gave DFT its first guesses, and found no other low minimum by pushing the atoms around this pair, leaving aside any in which it goes back. Also relaxed: another Gd1–Mo2 (3.72 Å), at the same energy; Gd2–Mo1 (4.08 Å), 0.03 eV higher; another Gd2–Mo1 (4.08 Å), 0.03 eV higher; Gd2–Mo1 (3.65 Å) from a pushed guess, 0.04 eV higher; Gd2–Mo1 (3.96 Å), 0.40 eV higher; another Gd2–Mo1 (3.96 Å), 0.40 eV higher; Gd2–Mo1 (3.91 Å), 0.57 eV higher; another Gd2–Mo1 (3.91 Å), 0.57 eV higher; Gd1–Mo2 (3.83 Å), 0.60 eV higher; another Gd1–Mo2 (3.83 Å), 0.60 eV higher; Gd1–Mo1 (4.08 Å), 0.79 eV higher; another Gd1–Mo1 (4.08 Å), 0.79 eV higher; and 9 more. Further pairs were relaxed only with that potential, which puts a third Gd1–Mo3 (3.89 Å), a fourth Gd1–Mo3 (3.89 Å), Gd1–Mo1 (6.66 Å) and 7 more higher, though it can misrank them, but can't rule out Gd1–Mo3 (3.89 Å), another Gd1–Mo3 (3.89 Å), Gd2–Mo3 (3.91 Å) and another Gd2–Mo3 (3.91 Å).", "The remaining notes are on the crystal's structure and ground state.", "The crystal lies 9 meV per atom above another structure of this formula, a measured one (COD 4002087) in space group C2/c.", "The magnetic order is undecided, since the lowest states are too close to rank with confidence."]}, "run_times": {"this_property": ["The learned potential PET-OMat, relaxations of a supercell with an antisite pair (68 atoms, 34 defect positions): 3.7 min on 16 vCPUs (Intel Xeon).", "r²SCAN relaxation in a fixed cell, 23 runs (68 atoms, 4 k-points, spin-polarised): from 73 s (9 steps) to 3.1 min (17 steps) on 16 vCPUs (AMD EPYC), summing to 46 min.", "r²SCAN single point, 73 runs (68 atoms, spin-polarised): from 25 s (4 k-points) to 4.1 min (3×3×3 k-mesh) on 16 vCPUs (AMD EPYC), summing to 59 min.", "Together these used 29 vCPU-hours.", "Its runs, timed or not, include those on the perfect crystal."]}}